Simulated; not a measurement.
{"formula": "Ca2AuSn", "space_group": "Amm2", "property": "orbital make-up of the electronic states", "method": {"name": "r²SCAN, with Löwdin's projections of the states", "program": "our DFT code", "known_error": "In our tests on 61 crystals, our DFT code and VASP agreed within 0.05 eV on a centre and 1 point on a share nine times in ten, but another choice of orbitals often changes a share by 10 to 60% of itself, and typically moves a centre by 0.1 eV, or by 0.3 for an early metal's d and 0.7 for a metal's p."}, "notes": ["Our DFT code projects the states on free atoms' orbitals, made orthogonal by Löwdin's method, and our own script averages over energy, so counts and shares are approximate.", "A shell's centre is the mean energy of the middle 80% of its filled states, over all its element's atoms, and its marks are the means around their 10% and 90% points. Its count includes its share of the bonds, so a formally empty shell has one too.", "Energies are from the Fermi level, and states are counted down to −12 eV, or −17 for Sn 5s and Sn 5p. A shell may have gaps between its marks, so its centre is a mean and needn't be a level. Weight in a distant band can pull a mark far out, and the centre too.", "Densities of states are of both spins, and are converged to about 5%, except beside narrow peaks and in dips. Those at the Fermi level are averaged over about 0.1 eV, so beside a steep edge they take in its tail.", "The rest of the states lies in shells that aren't named, such as most elements' outer s, or in no orbital, as between the atoms. Most metals' empty p shells aren't projected on, so their neighbours' counts and shares take in part of that weight.", "The empty d shell of Ca is projected on for the shares, and not for the counts.", "The d shell of Ca is wide enough to take in part of the neighbours' states, so its weight at the Fermi level can be too high.", "These states are calculated without spin–orbit coupling, which would split Au 5d and Sn 5p."], "caution": "The crystal's structure or ground state is in some doubt; see the notes after the results.", "values": {"filled_shells": {"Au 5d": {"electrons_per_atom": 9.8, "centre_eV": -4.3, "lower_mark_eV": -4.6, "upper_mark_eV": -3.8}, "Sn 5s": {"electrons_per_atom": 1.7, "centre_eV": -7.04, "lower_mark_eV": -8.2, "upper_mark_eV": -3.1}, "Sn 5p": {"electrons_per_atom": 3.9, "centre_eV": -1.67, "lower_mark_eV": -4.4, "upper_mark_eV": -0.3}}, "states_at_the_fermi_level_per_eV_per_atom": 0.35, "mean_states_per_eV_per_atom_in_ranges_from_the_fermi_level": {"−1.5 to 0 eV": 0.58, "−0.3 to 0 eV": 0.65, "0 to 0.3 eV": 0.31, "0 to 1.5 eV": 0.36}, "shares_at_the_fermi_level_percent": {"Sn 5p": 39, "Ca 3d": 39, "Au 5d": 2, "Sn 5s": 1, "the rest": 19}, "states_at_the_fermi_level_per_eV_per_atom_of_its_element": {"Ca 3d": 0.27, "Au 5d": 0.032, "Sn 5s": 0.016, "Sn 5p": 0.54}}, "structure": {"cell": {"a": 4.806, "b": 3.844, "c": 11.728}, "sites": [["Ca", "2a", 0, 0, 0], ["Ca", "2b", 0.5, 0, 0.2935], ["Au", "2a", 0, 0, 0.727], ["Sn", "2b", 0.5, 0, 0.5721]], "relaxed_in": "r²SCAN", "starting_structure": "a calculated one from the Open Quantum Materials Database"}, "ground_state": {"method": "r²SCAN", "program": "our DFT code", "energy_above_hull_meV_per_atom": 59, "magnetic_order": "none"}, "notes_on_the_results": {"notes": ["Within 1.5 eV of the Fermi level the density of states, per eV and atom and averaged over about 0.1 eV, is highest (0.81) at −0.25 eV. It stays above half of that from −1.48 to −0.03 eV. Within 1.5 eV of the Fermi level it is lowest (0.29) at +0.10 eV.", "The remaining notes are on the crystal's structure and ground state.", "Another structure of this formula, one from Alexandria in space group P4/mmm, lies 23 meV per atom below the crystal."]}, "run_times": {"this_property": ["Our DFT code, r²SCAN single point with density of states, 2 runs (4 atoms, 800 k-points, 4,536-point k-mesh for the density of states): 29 to 30 s each on 16 vCPUs (Intel Xeon).", "Of these, the runs added for the analysis of the shells (methods run: r²SCAN) used 7.7 vCPU-minutes.", "Of these, the runs added for the analysis of the Fermi level (methods run: r²SCAN) used 8.0 vCPU-minutes.", "A calculation may also rest on runs that weren't added for it."]}}